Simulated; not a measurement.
{"formula": "BeAl2O4", "space_group": "Pnma", "property": "lattice thermal conductivity", "of": {"temperature_K": 600}, "method": {"name": "the phonons' Boltzmann equation with three-phonon, four-phonon and isotope scattering, and wave-like tunnelling between branches, on forces from r²SCAN", "program": "Our DFT code, phono3py 4.13 and FourPhonon 1.3, with our own scripts for the force constants", "known_error": "In our test of r²SCAN near 300 K on 44 crystals that are bonded in three dimensions, it lay typically 13% above single crystals' measured values and 50% above polycrystals', and one in ten was off by a factor of 2."}, "notes": ["The conductivity is a mean over directions, for the perfect lattice as it is at 0 K, whether or not that survives to this temperature.", "The force constants were fitted to the forces in 50 randomly displaced supercells, with Born charges found by perturbation theory in our DFT code with r²SCAN.", "The strongest bonds set the cubic forces' share, which says little of a loosely held atom.", "The carriers' medians are weighted by the heat that each mode carries, and that of the free path needn't be the product of the other two. These medians follow whichever modes still carry the heat, so more scattering can raise them.", "Branches are counted from the lowest at each wavevector.", "The phonons' mesh has 189 wavevectors, and a listed mode's share of the heat is that of all its equivalent wavevectors together. The modes nearest Γ also stand for the longer waves that the mesh misses, so their shares, and those of the lowest frequencies, depend on the mesh.", "Tunnelling between branches is in the conductivity, and is left out of the shares of the heat and of the medians.", "The crystal is taken as perfectly ordered, and any mixing of its elements on one kind of site, as in a solid solution, would usually lower the conductivity, and greatly if their masses differ widely.", "An element's sites are numbered in the order in which the structure lists them.", "Wavevectors q are in the reciprocal axes of the conventional cell.", "The remaining notes are on the crystal's structure and ground state.", "The gap in r²SCAN is typically 20 to 30% too narrow, by our tests."], "structure": {"cell": {"a": 9.403, "b": 5.473, "c": 4.422}, "sites": [["Be", "4c", 0.0925, 0.25, 0.4328], ["Al", "4a", 0, 0, 0], ["Al", "4c", 0.2726, 0.25, 0.9948], ["O", "4c", 0.0903, 0.25, 0.7868], ["O", "4c", 0.4333, 0.25, 0.2411], ["O", "8d", 0.1632, 0.0157, 0.2568]], "relaxed_in": "r²SCAN", "starting_structure": "a measured one from the Crystallography Open Database"}, "values": {"conductivity_W_per_m_K": 12, "conductivity_by_axis_W_per_m_K": {"a": 9.0, "b": 14, "c": 15}, "isotopically_pure_conductivity_W_per_m_K": 13, "conductivity_in_100_nm_grains_W_per_m_K": 10, "conductivity_by_axis_within_one_100_nm_grain_W_per_m_K": {"a": 7.4, "b": 11, "c": 11}, "frequency_below_which_heat_is_carried_in_100_nm_grains_cm-1": {"50%": 196, "90%": 461}, "percent_of_heat_by_the_lowest_three_branches_in_100_nm_grains": 53, "lattice_thermal_diffusivity_mm2_per_s": 2.8, "isochoric_heat_capacity_MJ_per_m3_K": 4.39, "heat_carriers": {"median_free_path_nm": 17, "median_speed_km_per_s": 6.3, "median_lifetime_ps": 2.4, "percent_of_heat_capacity_that_carries_half_the_heat": 1.1}, "frequency_below_which_heat_is_carried_cm-1": {"50%": 175, "90%": 402}, "percent_of_heat_by_frequency_cm-1": {"0 to 100": 23, "100 to 200": 37, "200 to 300": 23, "300 to 400": 7, "400 to 500": 3, "500 to 600": 3, "over 600": 4}, "percent_of_heat_by_branch": {"1": 16, "2": 27, "3": 17, "4": 8, "5": 7, "6": 1, "7 to 84": 23}, "modes_that_carry_the_most_heat": [{"branch": 3, "at": "q = (0, 0, 1/9)", "equivalent_wavevectors": 2, "frequency_cm-1": 100, "speed_km_per_s": 12, "lifetime_ps": 16, "percent_of_heat": 5.5}, {"branch": 2, "at": "q = (0, 1/7, 1/9)", "equivalent_wavevectors": 4, "frequency_cm-1": 87, "speed_km_per_s": 7.1, "lifetime_ps": 18, "percent_of_heat": 4.4}, {"branch": 2, "at": "q = (1/3, 0, 1/9)", "equivalent_wavevectors": 4, "frequency_cm-1": 100, "speed_km_per_s": 6.7, "lifetime_ps": 12, "percent_of_heat": 3.5}, {"branch": 3, "at": "q = (0, 1/7, 0)", "equivalent_wavevectors": 2, "frequency_cm-1": 97, "speed_km_per_s": 11, "lifetime_ps": 7.3, "percent_of_heat": 2.4}, {"branch": 2, "at": "q = (1/3, 1/7, 1/9)", "equivalent_wavevectors": 8, "frequency_cm-1": 114, "speed_km_per_s": 6.5, "lifetime_ps": 4.9, "percent_of_heat": 2.1}, {"branch": 3, "at": "q = (0, 1/7, 1/9)", "equivalent_wavevectors": 4, "frequency_cm-1": 132, "speed_km_per_s": 11, "lifetime_ps": 3.6, "percent_of_heat": 2.0}, {"branch": 1, "at": "q = (1/3, 1/7, 1/9)", "equivalent_wavevectors": 8, "frequency_cm-1": 110, "speed_km_per_s": 6.4, "lifetime_ps": 4.4, "percent_of_heat": 1.9}, {"branch": 5, "at": "q = (1/3, 1/7, 1/9)", "equivalent_wavevectors": 8, "frequency_cm-1": 178, "speed_km_per_s": 9.5, "lifetime_ps": 1.8, "percent_of_heat": 1.7}], "heat_capacity_weighted_anharmonic_linewidth_percent_of_frequency": 1.6, "cubic_forces_at_classical_thermal_displacements_percent_of_harmonic": 16, "four_phonon_percent_of_heat_carrying_phonons_scattering": 6, "tunnelling_percent_of_conductivity": 11}, "ground_state": {"method": "r²SCAN", "program": "our DFT code", "energy_above_hull_meV_per_atom": 0, "magnetic_order": "none"}, "notes_on_the_results": {"notes": ["The conductivity would be 7% higher without four-phonon scattering, and unchanged in the relaxation-time approximation.", "Our own correction for the longest sound waves, which phono3py's mesh samples poorly, gives 12% of the conductivity.", "The grains' walls are taken to scatter every phonon. The conductivity in grains includes 1.4 W/(m K) of tunnelling, which was calculated again with the walls' scattering added to the modes' widths. The values by axis within one grain include tunnelling.", "Tunnelling isn't calculated again for the mean values without four-phonon scattering and with one isotope of each element, but is held at 1.4 W/(m K).", "By the fitted force constants, the lowest optical mode at Γ is 161 cm⁻¹, moving the atoms mostly along b, with 48% of its kinetic energy on Al (39% on Al1) and 44% on O (20% on O3 and 15% on O2); and the lowest mode of the waves that double the cell, at q = (1/2, 0, 0), is 106 cm⁻¹, moving the atoms mostly along b, with 49% of its kinetic energy on O (24% on O3 and 13% on O2) and 44% on Al (24% on Al1 and 19% on Al2). A mode can be low because its atoms are heavy, so these shares needn't show which atom is held most loosely.", "A separate calculation of its harmonic spectrum, by frozen waves, found no imaginary mode at its own wavevectors.", "The remaining notes are on the crystal's structure and ground state.", "An estimate puts this formula's other structure higher. It rests on a stored DFT result in ABINIT's r²SCAN, shifted by a fit to the scale of our DFT code's r²SCAN. Only the shift depends on a structure that a learned potential relaxed."]}, "run_times": {"this_property": ["Drawing of randomly displaced supercells: 4 s on 4 vCPUs (AMD EPYC).", "Our DFT code, r²SCAN single point, 54 runs: from 7 s (84 atoms, 2×2×2 k-mesh) to 21 s (140 atoms, 2×2×2 k-mesh) on 16 vCPUs, summing to 9.8 min.", "Our DFT code, r²SCAN DFPT permittivity and Born charges with their ground state (28 atoms, 48 k-points, further k-points of its own for the field's response): 16 s on 16 vCPUs (AMD EPYC).", "phono3py and FourPhonon, phonon Boltzmann transport with three-phonon scattering and randomly sampled four-phonon processes, after a fit of force constants to given forces (28 atoms, 189 three-phonon q-points): 5.7 min on 16 vCPUs (AMD EPYC).", "Together these used 4.2 vCPU-hours."]}}